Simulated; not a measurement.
{"formula": "EuCoTeO6", "space_group": "P-31c", "property": "orbital make-up of the electronic states", "method": {"name": "r²SCAN+U (U = 2.3 eV on Co), with Löwdin's projections of the states", "program": "our DFT code", "known_error": "In our tests on eleven compounds of Cr to Ni, VASP's U, which acts on other orbitals than our DFT code's, gave the d states 1 to 9 points more of the valence edge, in one made the lowest empty state another band's, and moved the d states' centre up by up to 0.4 eV and the anion's p down by up to 0.6 in the five where those were compared, while another choice of orbitals often changes a share by 10 to 60% of itself."}, "notes": ["Our DFT code projects the states on free atoms' orbitals, made orthogonal by Löwdin's method, and our own script averages over energy, so counts and shares are approximate.", "A shell's centre is the mean energy of the middle 80% of its filled states, over all its element's atoms, and its marks are the means around their 10% and 90% points. Its count includes its share of the bonds, so a formally empty shell has one too.", "What a shell has below the lowest energy that is counted, as in the 2s bands of N, O and F, is left out, so its count can be short.", "Energies are from the valence-band top, and states are counted down to −12 eV, or −17 for Te 5s. A shell may have gaps between its marks, so its centre is a mean and needn't be a level. Weight in a distant band can pull a mark far out, and the centre too.", "The U lowers the filled states of the shell that it acts on and raises the empty ones, so these figures depend on its size.", "The shares of the highest filled and the lowest empty state are means over any states that are degenerate with them. Those within 0.3 eV can differ, since a flatter band nearby can outweigh that state.", "The rest of the states lies in shells that aren't named, such as most elements' outer s, or in no orbital, as between the atoms. Most metals' empty p shells aren't projected on, so their neighbours' counts and shares take in part of that weight.", "The d shell of Eu is wide enough to take in part of the neighbours' states, so its weight in the filled states can be too high.", "These states are calculated without spin–orbit coupling, which would split Eu 4f and Te 5p.", "The remaining notes are on the crystal's structure and ground state.", "r²SCAN puts Eu's filled 4f levels too high, which narrows the gap of a compound of divalent Eu or closes it, and its volume can be 5% too small. It also binds trivalent Eu too weakly, by about 0.6 eV for each Eu atom beyond its usual error, in our test against measurement.", "Beside the open 4f shell of trivalent Ce, Eu or Yb, the gap in r²SCAN+U usually opens at the 4f levels, and was 4 to 8 times too narrow in our tests on five oxides.", "r²SCAN+U can choose the wrong magnetic order, or give one to a crystal that really has none."], "caution": "The crystal's structure or ground state is in some doubt; see the notes after the results.", "values": {"filled_shells": {"Eu 5d": {"electrons_per_atom": 1.0, "centre_eV": -3.33, "lower_mark_eV": -6.0, "upper_mark_eV": -1.1}, "Eu 4f": {"electrons_per_atom": 6.2, "centre_eV": -1.0, "lower_mark_eV": -1.9, "upper_mark_eV": -0.3}, "Co 3d": {"electrons_per_atom": 7.1, "centre_eV": -2.02, "lower_mark_eV": -4.6, "upper_mark_eV": -0.3}, "Te 5s": {"electrons_per_atom": 0.7, "centre_eV": -9.46, "lower_mark_eV": -9.7, "upper_mark_eV": -7.4}, "Te 5p": {"electrons_per_atom": 1.2, "centre_eV": -5.63, "lower_mark_eV": -6.1, "upper_mark_eV": -3.2}, "O 2p": {"electrons_per_atom": 4.9, "centre_eV": -2.83, "lower_mark_eV": -5.7, "upper_mark_eV": -0.8}}, "shares_within_0.3_eV_of_the_valence_band_top_percent": {"O 2p": 47, "Co 3d": 29, "Eu 4f": 22, "Eu 5d": 1, "the rest": 1}, "shares_within_0.3_eV_of_the_conduction_band_bottom_percent": {"Eu 4f": 82, "O 2p": 13, "Co 3d": 3, "the rest": 2}, "shares_of_the_highest_filled_state_percent": {"O 2p": 44, "Co 3d": 31, "Eu 4f": 23, "the rest": 2}, "shares_of_the_lowest_empty_state_percent": {"Eu 4f": 88, "O 2p": 10, "the rest": 2}}, "structure": {"cell": {"a": 5.023, "c": 10.108}, "sites": [["Eu", "2b", 0, 0, 0], ["Co", "2c", "1/3", "2/3", 0.25], ["Te", "2d", "2/3", "1/3", 0.25], ["O", "12i", 0.0027, 0.3693, 0.1443]], "relaxed_in": "r²SCAN+U (U = 2.3 eV on Co)", "starting_structure": "a guess, made by putting other elements into another crystal's structure, and relaxing or resizing it with learned potentials"}, "ground_state": {"method": "r²SCAN+U", "program": "our DFT code", "energy_above_hull_meV_per_atom": 0, "magnetic_order": "antiferromagnetic"}, "notes_on_the_results": {"notes": ["The remaining notes are on the crystal's structure and ground state.", "Its Eu has a moment of about 6 μB, which marks it as trivalent, or nearly so. The real trivalent ion has no moment in its ground state, since its orbital moment, which is left out here, cancels its spin. r²SCAN+U also puts its one empty majority-spin 4f level at or just above the Fermi level, which closes any real gap or makes it far too narrow.", "A distortion to a lower symmetry strains the crystal by up to 0.5% and shifts atoms by up to 0.01 Å, which is averaged out in the structure that is given."]}, "run_times": {"this_property": ["Our DFT code, r²SCAN+U single point with density of states (18 atoms, 147 k-points, 1,014-point k-mesh for the density of states, spin-polarised): 11 min on 16 vCPUs (Intel Xeon)."]}}